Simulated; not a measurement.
{"property": "formation energy and charge levels of a defect in a 2D semiconductor or insulator", "host": "monolayer h-BN (honeycomb)", "formula": "BN", "defect": "Re on a site of B beside an adatom of H", "symbol": "Re_B–H_ad", "series": ["Atoms on a site of B, beside an adatom of H, in monolayer h-BN, with what is put in changing", "Monolayers with Re on the site of a cation beside H as an adatom, with the host changing"], "method": "Plane-wave PAW DFT in our DFT code, on a free-standing monolayer that repeats only in its plane, with no symmetry and no vibrations. r²SCAN+rVV10 made 100 rough relaxations in a cell of 50 sites at one k-point, from different sites, remade bonds, random moves and net spins, and from the lowest neutral shapes among 120 relaxations in a learned potential. The search had no starts from the learned potential PET-MAD. In 3,051 other cases its starts gave a neutral form over 0.1 eV (4% of a typical gap) below the other first starts' in 1.0%, and such a form of another defect in 2.4%. That test covered only neutral states. r²SCAN+rVV10 relaxed the lowest few at each charge in the main cell of 162 sites at Γ, and HSE06, which has no dispersion here, relaxed the lowest few of those, and each charge's shape at the next. r²SCAN+rVV10 also tried HSE06's lowest. rev-vdW-DF2 relaxed only r²SCAN+rVV10's lowest, or failing that HSE06's. Each of these three functionals has its own lattice, which is held. Forces were brought under 0.025 eV/Å. The charges from −2 to +2 were tried. The screened hybrid is a single point on HSE06's structure. It is r²SCAN with a share of exact exchange that follows the sheet's calculated screening, from 18% at short range to 100% at long range. Spin–orbit coupling is only in the values that name it, which are single points with any moment along the normal. Each listed charge's lowest state in the main cell was tested by our DFT code's search for lower electronic states. A charged cell is corrected to a lone defect by our own form of the dielectric-slab correction (after Komsa and others, Phys. Rev. X 4, 031044), with r²SCAN+rVV10's static polarisabilities and the far atoms' potentials.", "lab_check_and_known_error": "This kind missed its lab check for levels, sites and ionisation energies, and passed it for the type of doping. The levels were measured by tunnelling in Mo and W dichalcogenides on substrates, while these sheets are free, and are themselves uncertain by 0.1 to 0.35 eV. With spin–orbit shifts added, HSE06's one-electron levels missed 21 measured depths by 0.30 eV on average (14% of the gap, against a mark of 10%), mostly by being shallower, and ordered 87% of clearly different pairs rightly. Its charge transition levels missed 12 by 0.29 eV (15%), the screened hybrid's by 0.27 (14%), and both ordered only 55% rightly. HSE06 had the measured type of doping in 24 of 26 cases, and the site, shape or spin in 10 of 14, some of them measured on thicker crystals, and two hosts' ionisation energies missed by 3% on average. Before doubtful measurements were set aside those were 25 of 29, 10 of 15 and, for three hosts, 6%. No formation energy was checked against a measurement. In r²SCAN+rVV10, and mostly in Mo and W dichalcogenides, a cell about twice as large moved formation energies and levels by 0.02 eV on average (under 1% of the mean energy or gap), though a shallow carrier's can move by 0.2. In that functional VASP repeated 49 formation energies to 0.02 eV on average (0.7% of their mean size), and 99 levels to under 0.01 eV (0.3% of the gap). In 59 cases from across this kind, a search with three times the starts found an HSE06 state that was over 0.1 eV lower (4% of a typical gap) at 10 of 195 charges, by up to 0.85 eV, though at none in a Mo or W dichalcogenide.", "definitions": "A defect counts as named while its guests stay near their sites and no other atom leaves its own by most of a bond. Other defects of the same atoms, such as swaps, weren't searched in full. Charge transition levels are thermodynamic, between the lowest shapes and spins found at each charge, and include the weakly screened energy of charging a sheet in vacuum. Of the band gaps, only the screened hybrid's and G₀W₀'s have that energy too, so a level just beyond another method's edge (a negative depth) can be inside a free sheet's gap. The screened hybrid's depths can be a few tenths of an eV too large, as its gap is mostly wider than G₀W₀'s and lacks spin–orbit coupling. A substrate or a dielectric would narrow the gap, and make donors and acceptors shallower. A carrier spreads over the cell if its mean weight on the outer half of the atoms is over 60% of that on all. A charge that is only such a carrier isn't counted, and a method that doesn't hold a charge has no value for its levels. A defect that is positive at mid-gap acts as a donor, and one that is negative as an acceptor, while a neutral one may still be a deep trap. There two charges are given where a level lies within 0.1 eV, and a neutral defect's spread carrier counts as given up. The screening length is 2π times the in-plane polarisability. One-electron levels are Kohn–Sham eigenvalues above that method's valence band, aligned by the far atoms with no charge correction. They're among the ten bands on either side of the last filled one, less those that spread over the cell. Without spin or spin–orbit coupling each holds two electrons. HSE06's solid reservoirs have r²SCAN+rVV10's cells, which are scaled to its own minimum unless they hold layers, chains or molecules. In a limit that is rich in one of the host's elements, the monolayer sets the other's, and no further compound is considered. A method in which the monolayer is unstable against its elements has no such limits. Heights count from the bent sheet, and nearest atoms are in Å from the defect's middle, with z along the normal. Moments are Hirshfeld's. A small v is a vacancy.", "notes": ["The bottom of this sheet's conduction band is a weakly bound state near the vacuum level, so depths from it are less sure.", "HSE06 suits metals poorly, so its formation energies that rest on metallic Re are less sure, though the levels don't rest on that. In HSE06, r²SCAN+rVV10 and rev-vdW-DF2 that metal has a cohesion of about 6.8, 8.0 and 8.1 eV an atom.", "Re_B–H_ad(+1) bends or strains the whole cell, so its energy depends on the cell's size.", "Re_B–H_ad(-1) bends or strains the whole cell, so its energy depends on the cell's size.", "At the charge +2, HSE06 didn't hold a further hole at the defect.", "At the charge -2, r²SCAN+rVV10 didn't hold a further electron at the defect."], "host_values": {"lattice_constants_Å": {"HSE06": [2.495], "r²SCAN+rVV10": [2.499], "rev-vdW-DF2": [2.509]}, "bonds_in_HSE06_Å": {"B–N": [1.44]}, "band_gap_eV": {"HSE06": 5.67, "screened hybrid": 7.72, "r²SCAN+rVV10": 5.21, "rev-vdW-DF2": 4.36, "r²SCAN+rVV10 with spin–orbit coupling": 5.21, "G₀W₀ from r²SCAN, on HSE06's structure": 7.34}, "valence_band_from_the_vacuum_eV": {"HSE06": -6.57, "screened hybrid": -7.85, "r²SCAN+rVV10": -6.04, "rev-vdW-DF2": -5.97, "r²SCAN+rVV10 with spin–orbit coupling": -6.04}, "static_screening_length_in_r²SCAN+rVV10_Å": 8.6, "formation_energy_eV_per_formula_unit": {"HSE06": -2.67, "r²SCAN+rVV10": -2.69, "rev-vdW-DF2": -2.55}}, "formation_energy_when_neutral_eV": {"caution": "Some of these results are doubtful; see the notes after them.", "from hcp Re, H₂ gas and α-B": {"HSE06": 7.45, "r²SCAN+rVV10": 7.7, "rev-vdW-DF2": 7.64}, "on the two limits": "They are lower bounds, since a guest's own compounds with the host's elements may form first, which can raise them by several eV.", "B-rich, with Re from hcp Re and H from H₂ gas": {"HSE06": 7.45, "r²SCAN+rVV10": 7.7, "rev-vdW-DF2": 7.64}, "N-rich, with Re from hcp Re and H from H₂ gas": {"HSE06": 4.78, "r²SCAN+rVV10": 5.01, "rev-vdW-DF2": 5.09}, "notes_on_the_results": {"caution": ["The defect bends or strains the whole cell, so its energies depend on the cell's size, and a substrate would change them."]}}, "energy_to_part_it_into_its_two_neutral_defects_eV": {"HSE06": 3.48, "r²SCAN+rVV10": 3.47, "rev-vdW-DF2": 3.62}, "charge_with_the_Fermi_level_at_mid_gap": {"HSE06": "0", "screened hybrid": "0", "r²SCAN+rVV10": "0", "rev-vdW-DF2": "0"}, "charges_stable_within_the_gap": {"HSE06": [1, 0, -1], "screened hybrid": [1, 0, -1]}, "charge_transition_levels": [{"transition": "(+1/0)", "from_the_vacuum_eV": {"HSE06": -4.94, "screened hybrid": -4.97, "r²SCAN+rVV10": -4.74, "rev-vdW-DF2": -4.98, "r²SCAN+rVV10 with spin–orbit coupling": -4.8}, "above_the_valence_band_eV": {"HSE06": 1.63, "screened hybrid": 2.88, "r²SCAN+rVV10": 1.3, "rev-vdW-DF2": 0.99, "r²SCAN+rVV10 with spin–orbit coupling": 1.25}, "below_the_conduction_band_eV": {"HSE06": 4.04, "screened hybrid": 4.84, "r²SCAN+rVV10": 3.91, "rev-vdW-DF2": 3.37, "r²SCAN+rVV10 with spin–orbit coupling": 3.96}}, {"transition": "(0/-1)", "from_the_vacuum_eV": {"HSE06": -1.8, "screened hybrid": -1.77, "r²SCAN+rVV10": -1.73, "rev-vdW-DF2": -2.11, "r²SCAN+rVV10 with spin–orbit coupling": -1.76}, "above_the_valence_band_eV": {"HSE06": 4.76, "screened hybrid": 6.07, "r²SCAN+rVV10": 4.31, "rev-vdW-DF2": 3.86, "r²SCAN+rVV10 with spin–orbit coupling": 4.28}, "below_the_conduction_band_eV": {"HSE06": 0.9, "screened hybrid": 1.65, "r²SCAN+rVV10": 0.89, "rev-vdW-DF2": 0.5, "r²SCAN+rVV10 with spin–orbit coupling": 0.92}}], "agreement_of_the_methods": "HSE06, r²SCAN+rVV10 and rev-vdW-DF2 agree on the sign of the formation energy from the elements, and span 0.25 eV, or 3% of the largest. HSE06, screened hybrid, r²SCAN+rVV10 and rev-vdW-DF2 agree on its charge at mid-gap. From the vacuum, the 4 functionals' (+1/0) levels span 0.24 eV, or 4% of HSE06's gap. From the vacuum, the 4 functionals' (0/-1) levels span 0.38 eV, or 7% of HSE06's gap.", "states": [{"charge": 1, "method": "HSE06", "net_spin_μB": 2, "structure": "One Re lies 1.12 Å along the normal from a site of B, with 1 H at 1.68 Å and 3 N at 1.86 Å. One H lies 2.81 Å from the sheet's middle plane, in line with a site of B along the normal, with 1 Re at 1.68 Å. The sheet bends by 0.9 Å across the cell. The Re and the H are 1.69 Å apart.", "largest_moments_μB": ["Re 1.45", "N 0.10", "N 0.10", "N 0.10"], "Bader_charges_e": ["Re +1.95", "H -0.30"], "one_electron_levels_in_the_gap_eV": {"HSE06": ["3.28: up, empty, 40% on Re, 28% on N, 19% on H, 13% on B", "3.40 (×2): up, empty, 41% on Re, 32% on N, 18% on H, 10% on B", "5.43: up, empty, 75% on B, 24% on N", "5.64 (×3): up, empty, 63% on B, 35% on N", "2.40 (×2): down, empty, 56% on Re, 24% on N, 13% on B, 7% on H", "3.84 (×2): down, empty, 40% on Re, 29% on N, 19% on H, 13% on B", "3.86: down, empty, 40% on Re, 30% on N, 19% on H, 11% on B", "5.50: down, empty, 76% on B, 24% on N", "5.66: down, empty, 48% on N, 47% on B"], "r²SCAN+rVV10 with spin–orbit coupling": ["1.43: empty", "1.64: empty", "2.50: empty", "2.58: empty", "2.81: empty", "2.93: empty", "3.06: empty", "3.18: empty", "4.66: empty", "4.74: empty", "4.88 (×2): empty", "4.96 (×2): empty", "5.11 (×2): empty", "5.17 (×2): empty"]}, "charge_correction_eV": 0.91, "nearest_atoms": ["Re 0.00 0.00 1.96", "H 0.01 0.01 3.65", "N 0.00 1.63 1.07", "N 1.41 -0.82 1.07", "N -1.42 -0.82 1.09", "B 2.58 0.00 0.72", "B 1.28 2.23 0.72", "B -1.30 2.23 0.73", "B 1.29 -2.24 0.73", "B -2.59 -0.01 0.74", "B -1.30 -2.24 0.74", "N 2.50 1.44 0.66", "N -2.51 1.44 0.69", "N -0.01 -2.90 0.69"]}, {"charge": 0, "method": "HSE06", "net_spin_μB": 1, "structure": "One Re lies 1.24 Å along the normal from a site of B, with 1 H at 1.70 Å and 3 N at 1.91 Å. One H lies 2.94 Å from the sheet's middle plane, in line with a site of B along the normal, with 1 Re at 1.70 Å. The sheet bends by 0.9 Å across the cell. The Re and the H are 1.70 Å apart.", "largest_moments_μB": ["Re 0.80"], "Bader_charges_e": ["Re +1.68", "H -0.39"], "one_electron_levels_in_the_gap_eV": {"HSE06": ["1.27: up, filled, 51% on Re, 33% on N, 12% on B", "1.93: up, filled, 58% on Re, 25% on N, 11% on B, 5% on H", "4.64: up, empty, 40% on Re, 25% on N, 18% on H, 17% on B", "5.01: up, empty, 38% on Re, 28% on N, 21% on H, 13% on B", "5.05: up, empty, 38% on Re, 28% on N, 21% on H, 14% on B", "2.24: down, filled, 60% on Re, 23% on N, 11% on B, 6% on H", "4.13: down, empty, 60% on Re, 19% on N, 13% on B, 8% on H", "4.93: down, empty, 38% on Re, 25% on N, 19% on B, 18% on H", "5.20: down, empty, 36% on Re, 27% on N, 22% on H, 14% on B", "5.33: down, empty, 35% on Re, 27% on N, 20% on H, 17% on B"], "r²SCAN+rVV10 with spin–orbit coupling": ["1.39: filled", "2.12: filled", "2.41: filled", "3.12: empty", "3.84: empty", "4.07: empty", "4.12: empty", "4.30: empty", "4.35: empty", "4.58: empty"]}, "nearest_atoms": ["Re 0.00 0.00 2.08", "H 0.00 -0.01 3.78", "N 1.41 -0.81 1.08", "N 0.00 1.65 1.12", "N -1.41 -0.81 1.08", "B 2.54 0.00 0.72", "B -2.54 0.00 0.72", "B 1.26 2.23 0.74", "B -1.29 -2.20 0.73", "B -1.26 2.24 0.74", "B 1.29 -2.20 0.74", "N 2.50 1.46 0.67", "N -2.50 1.46 0.68", "N 0.00 -2.89 0.69"], "next_states_found": [{"higher_by_eV": {"HSE06": 0.34}, "net_spin_μB": 3, "structure": "One Re lies 1.30 Å along the normal and 0.09 Å sideways from a site of B, with 1 H at 1.74 Å and 3 N at 1.90 (×2) and 2.01 Å. One H lies 2.82 Å from the sheet's middle plane, leaning from its nearest atom, with 1 Re at 1.74 Å. The sheet bends by 0.8 Å across the cell. The Re and the H are 1.74 Å apart."}]}, {"charge": -1, "method": "HSE06", "net_spin_μB": 0, "structure": "One Re lies 1.34 Å along the normal from a site of B, with 1 H at 1.72 Å and 3 N at 1.96 Å. One H lies 3.06 Å from the sheet's middle plane, in line with a site of B along the normal, with 1 Re at 1.72 Å. The sheet bends by 1.0 Å across the cell. The Re and the H are 1.72 Å apart.", "Bader_charges_e": ["Re +1.35", "H -0.47"], "one_electron_levels_in_the_gap_eV": {"HSE06": ["0.34 (×2): filled, 83% on N, 12% on B", "0.45: filled, 51% on N, 37% on H, 7% on B, 5% on Re", "4.05 (×2): filled, 64% on Re, 18% on N, 11% on B, 7% on H"], "r²SCAN+rVV10 with spin–orbit coupling": ["0.32 (×4): filled", "0.44 (×2): filled", "3.96 (×2): filled", "4.18 (×2): filled"]}, "charge_correction_eV": 0.97, "nearest_atoms": ["Re 0.00 0.00 2.27", "H 0.00 0.00 3.99", "N 0.00 1.65 1.21", "N 1.43 -0.83 1.21", "N -1.43 -0.83 1.21", "B 1.29 -2.18 0.81", "B 2.53 -0.03 0.81", "B -2.54 -0.03 0.81", "B -1.29 -2.18 0.81", "B -1.24 2.21 0.81", "B 1.24 2.21 0.81", "N 0.00 -2.89 0.74", "N 2.50 1.44 0.75", "N -2.50 1.44 0.75"], "next_states_found": [{"higher_by_eV": {"HSE06": 0.19}, "net_spin_μB": 2, "structure": "One Re lies 1.45 Å along the normal from a site of B, with 1 H at 1.76 Å and 3 N at 2.00 Å. One H lies 3.21 Å from the sheet's middle plane, in line with a site of B along the normal, with 1 Re at 1.76 Å. The sheet bends by 0.9 Å across the cell. The Re and the H are 1.75 Å apart."}, {"higher_by_eV": {"HSE06": 0.34}, "net_spin_μB": 4, "structure": "One Re lies 1.49 Å along the normal and 0.08 Å sideways from a site of B, with 1 H at 1.75 Å and 3 N at 1.96, 2.05 and 2.09 Å. One H lies 3.02 Å from the sheet's middle plane, leaning from its nearest atom, with 1 Re at 1.75 Å. The sheet bends by 0.9 Å across the cell. The Re and the H are 1.75 Å apart."}]}], "lowest_neutral_shapes_of_the_search": [{"method": "r²SCAN+rVV10, roughly, in the small cell", "above_the_lowest_eV": 0.0, "net_spin_μB": 1, "structure": "One Re lies 1.25 Å along the normal from a site of B, with 1 H at 1.70 Å and 3 N at 1.91 Å. One H lies 2.95 Å from the sheet's middle plane, in line with a site of B along the normal, with 1 Re at 1.70 Å. The sheet bends by 0.6 Å across the cell. The Re and the H are 1.70 Å apart."}, {"method": "r²SCAN+rVV10, roughly, in the small cell", "above_the_lowest_eV": 0.28, "net_spin_μB": 3, "structure": "One Re lies 1.31 Å along the normal and 0.09 Å sideways from a site of B, with 1 H at 1.74 Å and 3 N at 1.90 (×2) and 2.02 Å. One H lies 2.85 Å from the sheet's middle plane, leaning from its nearest atom, with 1 Re at 1.74 Å. The sheet bends by 0.5 Å across the cell. The Re and the H are 1.74 Å apart."}, {"method": "r²SCAN+rVV10, roughly, in the small cell", "above_the_lowest_eV": 1.8, "net_spin_μB": 3, "structure": "One Re lies 1.67 Å along the normal and 0.20 Å sideways from a site of B, with 2 N at 1.91 Å and 2 B at 2.77 Å. From it, that site's other neighbours are 1 N at 3.02 Å. One H lies 0.73 Å along the normal and 0.55 Å sideways from a site of B, with 1 N at 1.01 Å. The sheet bends by 0.5 Å across the cell. The Re and the H are 2.67 Å apart."}, {"method": "r²SCAN+rVV10, roughly, in the small cell", "above_the_lowest_eV": 1.86, "net_spin_μB": 5, "structure": "One Re lies 1.57 Å along the normal and 0.19 Å sideways from a site of B, with 3 N at 1.99 (×2) and 2.48 Å. One H lies 0.82 Å along the normal and 0.59 Å sideways from a site of B, with 1 N at 1.01 Å. The sheet bends by 0.4 Å across the cell. The Re and the H are 2.49 Å apart."}], "run_times": ["r²SCAN+rVV10 single point in our DFT code (50 atoms): 9 s on 4 vCPUs (AMD EPYC).", "r²SCAN+rVV10 rough relaxations of the search, up to eight in turn, in our DFT code, 18 runs (51 atoms): 39 to 6,049 s each on 4 vCPUs (AMD EPYC 9755).", "relaxations with a learned potential, and not DFT (51 atoms): 9 s on one shared H100.", "r²SCAN+rVV10 single point in our DFT code, 5 runs (162 to 163 atoms): 28 to 232 s each on 16 vCPUs (AMD EPYC, AMD EPYC 9755).", "r²SCAN+rVV10 relaxation in our DFT code, 8 runs (163 atoms): 255 to 2,355 s each on 16 vCPUs (AMD EPYC 9755, Intel Xeon 6975P-C, Intel Xeon Platinum 8488C).", "HSE06 single point in our DFT code (162 atoms): 16 s on one H200.", "HSE06 relaxation in our DFT code, 7 runs (163 atoms): 25 to 42 s each on one H100.", "HSE06 search for a lower electronic state in our DFT code, 3 runs (163 atoms): 29 to 100 s each on one H100.", "r²SCAN+rVV10 search for a lower electronic state in our DFT code, 4 runs (163 atoms): 252 to 2,481 s each on 16 vCPUs (AMD EPYC 9755).", "screened hybrid single point in our DFT code (162 atoms): 33 s on one H200.", "screened hybrid single point with a search for a lower electronic state in our DFT code, 3 runs (163 atoms): 61 to 273 s each on one H100.", "rev-vdW-DF2 single point in our DFT code (162 atoms): 27 s on 16 vCPUs (AMD EPYC).", "rev-vdW-DF2 relaxation with a search for a lower electronic state in our DFT code, 3 runs (163 atoms): 296 to 827 s each on 16 vCPUs (AMD EPYC 9755).", "r²SCAN+rVV10 spin–orbit single point in our DFT code (162 atoms): 14 s on one H200.", "r²SCAN+rVV10 spin–orbit single point with a search for a lower electronic state in our DFT code, 3 runs (163 atoms): 22 to 63 s each on one H100."]}